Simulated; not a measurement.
{"formula": "LaOSe", "space_group": "Cmce", "property": "large polarons", "method": {"name": "r²SCAN, by Fröhlich's model and Feynman's solution of it, from the band masses, the Born charges and the vibrations at Γ", "program": "dft", "known_error": "In our tests on six simple semiconductors and halides, the electrons' coupling lay within 20% of the value that follows from measurements in five (listed by Devreese, arXiv:cond-mat/0004497) and was half of it in CuCl (whose measured phonon we took from memory), and holes, edges of d or f bands and compounds of Pb, Bi or Po weren't tested."}, "notes": ["Spin–orbit coupling is left out. Where an edge is made of the levels of Se, other than s levels, it can change that carrier's mass severalfold, and the other values change with the mass.", "Masses are in electron masses, at the polar phonons' energy from each band edge, and α is the Fröhlich coupling. The model leaves out short-range forces, which can trap a carrier whatever its α.", "Here k is in the reciprocal vectors of the cell that is given."], "caution": "Some of these results are doubtful; see the notes after them.", "structure": {"cell": {"a": 13.621, "b": 6.086, "c": 6.082}, "sites": [["La", "8d", 0.1666, 0, 0], ["O", "8e", 0.25, 0.2432, 0.25], ["Se", "8f", 0, 0.1385, 0.6392]], "relaxed_in": "r²SCAN", "starting_structure": "a calculated one, made by putting other elements into a structure from the Materials Project or the Crystallography Open Database and relaxing it with the learned potential PET-OMat"}, "values": {"electron_frohlich_coupling": 1.83, "electron_polaron_binding_meV": 74, "electron_polaron_mass_m_e": 0.97, "hole_frohlich_coupling": 1.68, "hole_polaron_binding_meV": 67, "hole_polaron_mass_m_e": 0.95, "mean_longitudinal_polar_phonon_meV": 39}, "ground_state": {"method": "r²SCAN", "program": "dft", "energy_above_hull_meV_per_atom": 29, "magnetic_order": "none"}, "notes_on_the_results": {"notes": ["ε∞ is 6.62 and ε₀ is 17.3, and 1/ε∞ − 1/ε₀, as a mean over directions, is 0.0945. The longitudinal polar modes that screen most lie between 18 and 58 meV. One mean stands for them only roughly.", "Electrons, at a point near k = (0.97, 0.26, 0.25): the conductivity mass is 0.51, and α uses ⟨√m⟩² = 0.96. Summed over the polar modes, α is 1.83, and with a mean phonon of 39 meV the length √(ħ/2mω) is 10.1 Å. The polaron is bound by 73.8 meV, and its mass is 0.97. With the band's anisotropy, the coupling is taken to add to the polaron's mass as α = 3.07 would in a round band. By direction and band, the masses run from about 0.18 to 5.1 or more, so one mass stands for them only roughly.", "Holes, at the zone-boundary point k = (1, 0, 0): the conductivity mass is 0.62, and α uses ⟨√m⟩² = 0.78. Summed over the polar modes, α is 1.68, and with a mean phonon of 39 meV the length √(ħ/2mω) is 11.1 Å. The polaron is bound by 67.5 meV, and its mass is 0.95. With the band's anisotropy, the coupling is taken to add to the polaron's mass as α = 2.17 would in a round band. By direction and band, the masses run from about 0.41 to 6.1 or more, so one mass stands for them only roughly. At 0.46 Å⁻¹ from this edge the band is still within 0.03 eV of it, where even the heaviest fitted mass would put it 0.13 eV away. So the band is flatter along that way than the model takes it to be, or has another valley there, and these carriers' values are rough.", "With so narrow a calculated gap, ε∞ and a light band's mass can be far off, and the polarons' values with them.", "The remaining notes are on the crystal's structure and ground state.", "At its size, the gap in r²SCAN is typically 20 to 40% too narrow, by our tests, and can be under half the real one."]}, "run_times": {"this_property": ["r²SCAN DFPT Γ-point phonons, permittivity and Born charges with their ground state (12 atoms, 64 k-points, further k-points of its own for the field's response): 66 s on 16 vCPUs (AMD EPYC).", "r²SCAN single point with band energies (12 atoms, 96 k-points, bands at 393 k-points): 14 s on 16 vCPUs (AMD EPYC).", "r²SCAN single point with band energies, 4 runs (12 atoms, 96 k-points): from 10 s (bands at 1 k-point) to 19 s (bands at 56 k-points) on 4 vCPUs (AMD EPYC), summing to 55 s.", "Together these used 25 vCPU-minutes."]}}